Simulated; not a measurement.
{"formula": "GdCoGa5", "space_group": "P4/mmm", "property": "orbital make-up of the electronic states", "method": {"name": "r²SCAN, with Löwdin's projections of the states", "program": "our DFT code", "known_error": "In our tests on 61 crystals, our DFT code and VASP agreed within 0.05 eV on a centre and 1 point on a share nine times in ten, but another choice of orbitals often changes a share by 10 to 60% of itself, and typically moves a centre by 0.1 eV, or by 0.3 for an early metal's d and 0.7 for a metal's p."}, "notes": ["Our DFT code projects the states on free atoms' orbitals, made orthogonal by Löwdin's method, and our own script averages over energy, so counts and shares are approximate.", "A shell's centre is the mean energy of the middle 80% of its filled states, over all its element's atoms, and its marks are the means around their 10% and 90% points. Its count includes its share of the bonds, so a formally empty shell has one too.", "r²SCAN puts Gd's filled 4f states about 3 eV too high, and its empty ones too low.", "Energies are from the Fermi level, and states are counted down to −12 eV, or −17 for Gd 5d, Ga 4s and Ga 4p. A shell may have gaps between its marks, so its centre is a mean and needn't be a level. Weight in a distant band can pull a mark far out, and the centre too.", "Densities of states are of both spins, and are converged to about 5%, except beside narrow peaks and in dips. Those at the Fermi level are averaged over about 0.1 eV, so beside a steep edge they take in its tail.", "The rest of the states lies in shells that aren't named, such as most elements' outer s, or in no orbital, as between the atoms. Most metals' empty p shells aren't projected on, so their neighbours' counts and shares take in part of that weight.", "The d shell of Gd is wide enough to take in part of the neighbours' states, so its weight in the filled states and at the Fermi level can be too high.", "These states are calculated without spin–orbit coupling, which would split Gd 4f.", "The remaining notes are on the crystal's structure and ground state.", "r²SCAN can choose the wrong magnetic order in a metal."], "values": {"filled_shells": {"Gd 5d": {"electrons_per_atom": 2.7, "centre_eV": -2.97, "lower_mark_eV": -7.1, "upper_mark_eV": -0.7}, "Gd 4f": {"electrons_per_atom": 7.0, "centre_eV": -4.95, "lower_mark_eV": -5.1, "upper_mark_eV": -4.8}, "Co 3d": {"electrons_per_atom": 8.0, "centre_eV": -1.79, "lower_mark_eV": -3.3, "upper_mark_eV": -0.8}, "Ga 4s": {"electrons_per_atom": 1.1, "centre_eV": -6.5, "lower_mark_eV": -9.6, "upper_mark_eV": -2.9}, "Ga 4p": {"electrons_per_atom": 2.0, "centre_eV": -3.58, "lower_mark_eV": -8.2, "upper_mark_eV": -0.9}}, "states_at_the_fermi_level_per_eV_per_atom": 0.27, "mean_states_per_eV_per_atom_in_ranges_from_the_fermi_level": {"−1.5 to 0 eV": 0.63, "−0.3 to 0 eV": 0.27, "0 to 0.3 eV": 0.26, "0 to 1.5 eV": 0.39}, "shares_at_the_fermi_level_percent": {"Ga 4p": 43, "Co 3d": 26, "Gd 5d": 15, "Ga 4s": 10, "Gd 4f": 3, "the rest": 3}, "states_at_the_fermi_level_per_eV_per_atom_of_its_element": {"Gd 5d": 0.28, "Gd 4f": 0.06, "Co 3d": 0.49, "Ga 4s": 0.036, "Ga 4p": 0.16}}, "structure": {"cell": {"a": 4.2, "c": 6.785}, "sites": [["Gd", "1a", 0, 0, 0], ["Co", "1b", 0, 0, 0.5], ["Ga", "1c", 0.5, 0.5, 0], ["Ga", "4i", 0, 0.5, 0.3129]], "relaxed_in": "r²SCAN", "starting_structure": "a calculated one from the Open Quantum Materials Database"}, "ground_state": {"method": "r²SCAN", "program": "our DFT code", "energy_above_hull_meV_per_atom": 0, "magnetic_order": "antiferromagnetic"}, "notes_on_the_results": {"notes": ["Within 1.5 eV of the Fermi level the density of states, per eV and atom and averaged over about 0.1 eV, is highest (1.39) at −1.30 eV. It stays above half of that from −1.58 to −1.07 eV, which reaches beyond those 1.5 eV. Within 1.5 eV of the Fermi level it is lowest (0.25) at +0.15 eV."]}, "run_times": {"this_property": ["Our DFT code, r²SCAN single point with density of states (14 atoms, 270 k-points, 1,280-point k-mesh for the density of states, spin-polarised): 66 s on 16 vCPUs (AMD EPYC)."]}}